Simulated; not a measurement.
{"formula": "Ni5CuGe2", "space_group": "Pbam", "property": "Bader charges", "method": {"name": "r²SCAN, with Bader's analysis of the density", "program": "our DFT code", "known_error": "In our tests on over 100 crystals, our DFT code's and VASP's mean charges of an element differed by 0.01 e in the median, and by about 0.3 e at most, in perchlorates, where our DFT code's match a calculation with all the electrons."}, "notes": ["A Bader charge is not an oxidation state: in a salt it's usually smaller, and in an alloy it also counts how the atoms share the space.", "Our own script averages the atoms' charges, and gives any maximum of the density on a bond between two like atoms of a non-metal or metalloid to those atoms.", "Electrons between the atoms, as in an electride, count as an atom's unless the density has a maximum there."], "structure": {"cell": {"a": 5.005, "b": 9.987, "c": 3.584}, "sites": [["Ni", "2a", 0, 0, 0], ["Ni", "4g", 0.0182, 0.2513, 0], ["Ni", "4h", 0.2384, 0.6216, 0.5], ["Cu", "2c", 0, 0.5, 0], ["Ge", "4h", 0.2302, 0.8691, 0.5]], "relaxed_in": "r²SCAN", "starting_structure": "a calculated one from the Alexandria database"}, "values": {"mean_charges_e": {"Ni": -0.08, "Cu": 0.04, "Ge": 0.18}, "mean_basin_volumes_Å3": {"Ni": 10.8, "Cu": 10.6, "Ge": 12.6}}, "ground_state": {"method": "r²SCAN", "program": "our DFT code", "energy_above_hull_meV_per_atom": 19, "magnetic_order": "none"}, "run_times": {"this_property": ["Our DFT code, r²SCAN single point with Bader charges (16 atoms, 512 k-points): 32 s on 16 vCPUs (AMD EPYC)."]}}